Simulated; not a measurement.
{"formula": "Cs3CoBr5", "space_group": "I4/mcm", "property": "dielectric response", "method": {"name": "r²SCAN+U+rVV10 (U = 2.3 eV on Co) finite displacements for the vibrations and the Born charges, by forces and Berry phases, and HSE06 perturbation theory for the electronic permittivity, at 0 K, in its magnetic order", "program": "dft", "known_error": "In our tests of this method on magnetic insulators in which HSE06 gave a value, most of them with a U, the electronic permittivity was typically 5% from the measured one (12 crystals, whose mean errors reached 10%), and the static one typically 7% (15, many measured at room temperature, whose mean errors reached 21%)."}, "notes": ["The indices and the reflectance, at normal incidence, hold well below the gap and above the vibrations, and the polarisability is by Clausius and Mossotti's relation. A single permittivity is a mean over directions, and the single index and the reflectance follow from the mean electronic permittivity. The principal indices are listed lowest first, and the birefringence is their spread.", "Tensors have x along a and y in the plane of a and b, and a Born tensor is that of the atom at its site's listed position, with a row for each direction of the field. An element's sites are numbered in the structure's order.", "The listed frequencies are harmonic, at Γ and transverse, with each degenerate set given once. Stability away from Γ wasn't calculated.", "The remaining notes are on the crystal's structure and ground state.", "In our tests on five chlorides and bromides, the gap in r²SCAN with a U was up to 1.5 eV too narrow.", "r²SCAN+U+rVV10 can choose the wrong magnetic order, or give one to a crystal that really has none."], "caution": "Some of these results are doubtful; see the notes after them.", "values": {"static_permittivity": 5.56, "electronic_permittivity": 2.87, "ionic_permittivity": 2.69, "refractive_index": 1.69, "principal_refractive_indices": [1.691, 1.691, 1.699], "birefringence": 0.008, "reflectance_below_the_gap": 0.066, "electronic_polarisability_Å3_per_formula_unit": 31.1, "static_permittivity_tensor": [[5.43, 0, 0], [0, 5.43, 0], [0, 0, 5.83]], "electronic_permittivity_tensor": [[2.86, 0, 0], [0, 2.86, 0], [0, 0, 2.89]], "born_charges_e": [{"site": "Cs1", "mean": 1.3, "tensor": [[1.31, 0, 0], [0, 1.31, 0], [0, 0, 1.27]]}, {"site": "Cs2", "mean": 1.29, "tensor": [[1.29, 0.02, 0], [0.02, 1.29, 0], [0, 0, 1.29]]}, {"site": "Co", "mean": 1.67, "tensor": [[1.61, 0, 0], [0, 1.61, 0], [0, 0, 1.8]]}, {"site": "Br1", "mean": -1.28, "tensor": [[-1.3, 0.09, 0], [-0.09, -1.3, 0], [0, 0, -1.22]]}, {"site": "Br2", "mean": -1.07, "tensor": [[-1.05, -0.25, -0.25], [-0.25, -1.05, -0.25], [-0.27, -0.27, -1.1]]}], "infrared_active_frequencies_cm-1": [33, 44, 44, 54, 58, 68, 74, 81, 91, 92, 93, 240, 245], "permittivity_that_each_adds": [0.0, 0.01, 0.34, 0.02, 0.44, 0.78, 0.45, 0.07, 0.25, 0.0, 0.11, 0.14, 0.08], "other_optical_frequencies_cm-1": [23, 42, 42, 42, 45, 45, 45, 52, 53, 62, 62, 67, 68, 72, 72, 75, 84, 85, 89, 98, 179, 179, 242, 246], "highest_polar_longitudinal_frequency_cm-1": 256}, "structure": {"cell": {"a": 9.471, "c": 15.133}, "sites": [["Cs", "4a", 0, 0, 0.25], ["Cs", "8h", 0.1577, 0.6577, 0], ["Co", "4b", 0, 0.5, 0.25], ["Br", "4c", 0, 0, 0], ["Br", "16l", 0.1453, 0.6453, 0.3437]], "relaxed_in": "r²SCAN+U+rVV10 (U = 2.3 eV on Co)", "starting_structure": "a measured one from the Crystallography Open Database"}, "ground_state": {"method": "r²SCAN+U+rVV10", "program": "dft", "energy_above_hull_meV_per_atom": 0, "magnetic_order": "ferromagnetic", "kind_of_order_is_decided_in_this_method": false}, "notes_on_the_results": {"notes": ["Those differ slightly, which adds to the error of any difference between the runs, and can by itself fail a check.", "Perturbation theory here doesn't take r²SCAN with spin, so the electronic permittivity is HSE06's, on the same structure. The field's k-mesh was a little too coarse. So HSE06's response is corrected by half of the change that PBEsol+U shows from that mesh to a converged one, since HSE06's electronic permittivity changed by about that share in our tests. Uncorrected, the mean electronic permittivity is 2.86.", "Of the 2.69 that the ions add to the mean permittivity, 0.78 comes from the vibration at 68 cm⁻¹ (kinetic energy 56% Cs and 42% Br), 0.45 from that at 74 cm⁻¹ (56% Cs and 43% Br) and 0.44 from that at 58 cm⁻¹ (71% Br and 29% Cs). The lowest vibration that adds 0.1 or more is at 44 cm⁻¹ (94% Cs), and adds 0.34. The polar vibrations' mean frequency, weighted by what each adds and taken over inverse squares, is 66 cm⁻¹.", "The lowest optical vibration's kinetic energy is 53% Br, 35% Cs and 12% Co, and the highest one's 66% Co and 34% Br.", "The structure's symmetry forbids piezoelectricity.", "For comparison, the crystal was relaxed again and calculated wholly in PBEsol, with a U of 3.32 eV on Co, without dispersion forces. Its volume there is the same. Its gap on the k-mesh is then 2.44 eV. That gives a mean electronic permittivity of 3.12 and a static one of 7.32, with the lowest vibration at 20 cm⁻¹. That relaxation, and any run in PBEsol with phonons or Berry phases, count in this record's times, but not in its values.", "The remaining notes are on the crystal's structure and ground state.", "The magnetic order is undecided, since the lowest states are too close to rank with confidence.", "The gap depends on the order: in r²SCAN+U+rVV10 and on the same k-points, another state, with opposed spins and no net moment, has a gap that is 0.08 eV wider."]}, "run_times": {"this_property": ["r²SCAN+U+rVV10 finite-difference Γ-point phonons with their ground state (18 atoms, 16 k-points, spin-polarised): 3.2 min on 16 vCPUs (AMD EPYC).", "r²SCAN+U+rVV10 single point with Berry-phase polarisation (18 atoms, 3×3×3 k-mesh, spin-polarised): 30 s on 4 vCPUs (AMD EPYC).", "r²SCAN+U+rVV10 single point with Berry-phase polarisation, 13 runs (18 atoms, 3×3×3 k-mesh, spin-polarised): 15 to 36 s each on 16 vCPUs (AMD EPYC), summing to 4.8 min.", "HSE06 single point (18 atoms, 9 k-points, spin-polarised): 3.0 min on 16 vCPUs (AMD EPYC).", "HSE06 DFPT permittivity and Born charges with their ground state (18 atoms, 9 k-points, spin-polarised): 23 min on 32 vCPUs (AMD EPYC).", "PBEsol+U single point, 7 runs (18 atoms, spin-polarised): from 8 s (2×2×2 k-mesh, light settings) to 24 s (75 k-points) on 4 vCPUs (AMD EPYC), summing to 90 s.", "PBEsol+U search for the lowest filling of the orbitals, 3 runs (18 atoms, 9 k-points, spin-polarised, light settings): 9 to 46 s each on 4 vCPUs (AMD EPYC), summing to 65 s.", "PBEsol+U single point with band energies, 6 runs (18 atoms, 75 k-points, spin-polarised): from 17 s (bands at 12 k-points) to 27 s (bands at 32 k-points) on 16 vCPUs (AMD EPYC), summing to 2.1 min.", "PBEsol+U DFPT permittivity and Born charges with their ground state (18 atoms, 9 k-points, spin-polarised): 60 s on 16 vCPUs (AMD EPYC).", "PBEsol+U DFPT permittivity and Born charges with their ground state (18 atoms, 3×3×3 k-mesh, further k-points of its own for the field's response, spin-polarised): 74 s on 16 vCPUs (AMD EPYC).", "PBEsol+U relaxation (18 atoms, 16 k-points, spin-polarised, 5 steps): 28 s on 4 vCPUs (AMD EPYC).", "PBEsol+U relaxation (18 atoms, 75 k-points, spin-polarised, 2 steps): 16 s on 16 vCPUs (AMD EPYC).", "PBEsol+U DFPT Γ-point phonons, permittivity and Born charges with their ground state (18 atoms, 3×3×3 k-mesh, further k-points of its own for the field's response, spin-polarised): 2.2 min on 16 vCPUs (AMD EPYC).", "Together these used 17 vCPU-hours."]}}